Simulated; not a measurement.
{"formula": "K2AuSbCl6", "space_group": "P1", "property": "refractive index and optical absorption", "method": {"name": "r²SCAN+rVV10 by independent particles, moved to HSE06's gap, without excitons, local fields, phonons or spin–orbit coupling", "program": "dft", "known_error": "In our tests on 54 crystals with direct gaps over 1.2 eV, it missed the refractive index measured below the gap by 3% on average, while Abbe numbers were about a quarter too high, and absorption near the edge was often only half the measured."}, "notes": ["Local fields, which are strong in a molecule or a molecular ion, would lower the index most along its bonds, and can halve the birefringence. If p, d or f levels of Au and Sb form a band edge, spin–orbit coupling mixes them, which can shrink the spread between polarisations.", "The onsets share the error of HSE06's gap. In our tests on 31 oxides and halides of Zn, Cd, Ga, In, Ge, Sn or Sb, HSE06's gap was nearly always narrower than the measured one, by 0.55 eV on average.", "Coordinates of k are in the reciprocal axes of the conventional cell.", "The remaining notes are on the crystal's structure and ground state.", "In our tests on compounds of Rh, Ir, Pd, Pt or Au with oxygen or a halogen, the gap in r²SCAN+rVV10 was typically 30 to 50% narrower than HSE06's, which may itself be too wide.", "With spin–orbit coupling a gap in r²SCAN+rVV10 is usually too narrow, so it needn't be nearer the real one than the gap without."], "caution": "Some of these results are doubtful; see the notes after them.", "values": {"refractive_index_at_long_wavelengths": 1.88, "electronic_permittivity": 3.54, "refractive_index_at_589_nm": 1.95, "refractive_index_at_589_nm_by_polarisation": {"at 16° from c": 1.88, "at 44° from b": 1.94, "at 43° from a": 2.01}, "birefringence_at_long_wavelengths": 0.119, "birefringence_at_589_nm": 0.132, "abbe_number": 18, "onset_of_direct_absorption_at_1_per_μm_eV": 3.95, "onset_above_band_gap_eV": 0.15, "onset_of_direct_absorption_at_10_per_μm_eV": 4.1, "direct_absorption_at_589_nm_per_μm": 0, "efficiency_of_an_ideal_solar_cell_0.5_μm_thick_by_direct_absorption_percent": 0.0}, "structure": {"cell": {"a": 7.587, "b": 7.429, "c": 7.281, "alpha": 60.48, "beta": 89.85, "gamma": 61.12}, "sites": [["K", "1a", 0, 0, 0], ["K", "1a", 0.4462, 0.0528, 0.4204], ["Au", "1a", 0.2268, 0.6096, 0.8105], ["Sb", "1a", 0.6787, 0.6014, 0.1246], ["Cl", "1a", 0.0084, 0.1373, 0.3402], ["Cl", "1a", 0.3638, 0.0719, 0.8798], ["Cl", "1a", 0.452, 0.5031, 0.35], ["Cl", "1a", 0.5668, 0.4912, 0.8167], ["Cl", "1a", 0.8366, 0.671, 0.3609], ["Cl", "1a", 0.8801, 0.7702, 0.7963]], "relaxed_in": "r²SCAN+rVV10", "starting_structure": "a calculated one from the Alexandria database"}, "ground_state": {"method": "r²SCAN+rVV10", "program": "dft", "energy_above_hull_meV_per_atom": 76, "magnetic_order": "none"}, "notes_on_the_results": {"notes": ["Every transition is moved up by 0.65 eV, which makes the least direct gap 3.95 eV, as in HSE06. The band gap in HSE06 is 3.79 eV, and without phonons nothing is absorbed between the two.", "The transition across r²SCAN+rVV10's least direct gap, at the zone-boundary point k = (0, 0, 0.5), is allowed: its Kane energy 2|p|²/m is 1.10 eV, as a mean over polarisations.", "Some polarisation reaches 1 per μm at 3.95 eV, and at 4.15 eV all of them do, a spread of 0.20 eV. The first polarisation lies at 40° from c and the last at 30° from a, 81° apart.", "Up to 11 eV, the mean ε₂, smoothed by 0.1 eV, has peaks of 4.1 at 4.8 eV, 5.4 at 7.3 eV and 3.5 at 8.4 eV.", "Spin–orbit coupling, which is left out, narrows the least direct gap by 0.10 eV, and may move the onsets by as much.", "The remaining notes are on the crystal's structure and ground state.", "The crystal's relaxation moved far from the starting structure."]}, "run_times": {"this_property": ["HSE06 single point with band energies (10 atoms, 3×3×3 k-mesh, bands at 9 k-points): 12 s on 16 vCPUs (AMD EPYC).", "r²SCAN+rVV10 single point with independent-particle optics (10 atoms, 4×4×4 k-mesh, 100 bands, k·p interpolation between the k-points): 88 s on 4 vCPUs (Intel Xeon).", "r²SCAN+rVV10 single point with independent-particle optics (10 atoms, 4×4×4 k-mesh, 1 k-point for the optics, 23 empty bands): 74 s on 4 vCPUs (Intel Xeon).", "Together these used 14 vCPU-minutes."]}}